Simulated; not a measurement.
{"formula": "KS2O3", "space_group": "Cc", "property": "doping limits", "method": {"name": "r²SCAN supercells of the charged native defects, at one k-point, corrected for their size, and set against HSE06's band edges", "program": "VASP 6.6.1, with our DFT code for the band edges and the permittivity, and pydefect 0.10.1 for the correction", "known_error": "Where two crystals' limits differed by 0.75 eV or more, the one with the lower value had reached the higher measured carrier density in 26 of 26 p-type pairs, mostly against three oxides, and 36 of 47 n-type ones, and in wide gaps the limits can be too hopeful by 0.7 eV or more."}, "notes": ["A limit is the Fermi level at which the first of these native defects costs nothing, and says nothing of whether a dopant dissolves or is shallow.", "The remaining notes are on the crystal's structure and ground state.", "The gap in r²SCAN is typically 20 to 30% too narrow, by our tests."], "caution": "Some of these results are doubtful; see the notes after them.", "structure": {"cell": {"a": 22.225, "b": 8.005, "c": 10.137, "beta": 102.48}, "sites": [["K", "4a", 0, 0.0725, 0], ["K", "4a", 0.1551, 0.4118, 0.0613], ["K", "4a", 0.2053, 0.1151, 0.6763], ["K", "4a", 0.2918, 0.3453, 0.3906], ["S", "4a", 0.0099, 0.4468, 0.1759], ["S", "4a", 0.0319, 0.3104, 0.3458], ["S", "4a", 0.0551, 0.3165, 0.7326], ["S", "4a", 0.1188, 0.1941, 0.3451], ["S", "4a", 0.2727, 0.1699, 0.0069], ["S", "4a", 0.3639, 0.3707, 0.7187], ["S", "4a", 0.3688, 0.2108, 0.023], ["S", "4a", 0.3783, 0.1429, 0.8372], ["O", "4a", 0.0136, 0.1993, 0.6497], ["O", "4a", 0.0585, 0.3012, 0.877], ["O", "4a", 0.1153, 0.3315, 0.6979], ["O", "4a", 0.1162, 0.058, 0.4388], ["O", "4a", 0.1179, 0.1438, 0.2062], ["O", "4a", 0.1674, 0.3167, 0.3959], ["O", "4a", 0.2405, 0.299, 0.9168], ["O", "4a", 0.2595, 0.0012, 0.9537], ["O", "4a", 0.2656, 0.1891, 0.1463], ["O", "4a", 0.2972, 0.3908, 0.6711], ["O", "4a", 0.3917, 0.5041, 0.8089], ["O", "4a", 0.395, 0.3293, 0.6102]], "relaxed_in": "r²SCAN", "starting_structure": "a measured one from the Crystallography Open Database"}, "values": {"host_band_gap_eV": 5.11, "p_type_limit_above_valence_band_eV": 0.94, "n_type_limit_below_conduction_band_eV": 2.41, "growth_for_these_limits": "the only one that competing phases leave", "are_only_lower_bounds": true}, "ground_state": {"method": "r²SCAN", "program": "our DFT code", "energy_above_hull_meV_per_atom": 39, "magnetic_order": "none"}, "notes_on_the_results": {"notes": ["The limits are from vacancies of K, S and O; the vacancy of a whole S₄O₆ group; interstitial K, S and O; the antisites K on S, K on O, S on K, S on O, O on K and O on S. Of the sites of K, S and O, only three each were calculated. Net charges are in brackets, with any spin. The elements' usual charges are no guide here, so each is taken with its electrons paired at growing charges of both signs, up to one that is too great for it, and beyond 4 only as far as its ions' full charges lead. One that involves only K keeps its usual charge, though. Unpaired electrons are tried where one of those states has a level for them. A listed state needn't be the defect's stable one anywhere in the gap, and at a high charge may include carriers that the host traps beside it. A defect that rebuilds its bonds in a way that wasn't calculated may cost less, which would make a limit too hopeful. No group was calculated as an interstitial. The supercell has 96 atoms, and its images lie 11.8 Å apart. There, at one mean-value k-point, away from Γ, VASP relaxed 258 defect structures with PBEsol, and then, with r²SCAN, each defect's best at each charge that it held. A relaxation stops, often at its first step in the second functional, once it is predicted to gain under 4 meV more in the first or 8 meV in the second, and that gain is counted. One that runs out of steps may have up to 50 meV left. The size correction (after Kumagai and Oba) uses a static permittivity taken as 5.4 to 6.0 by axis. In our DFT code's perturbation theory with r²SCAN a polar vibration is too near zero in frequency to fix the permittivity, and that vibration is taken as real and very soft.", "Aligned by the mean electrostatic potential, HSE06's valence-band top lies 0.55 eV below r²SCAN's, and its conduction-band bottom 0.39 eV above r²SCAN's, whose gap is 4.18 eV with the supercell's settings. The chemical potentials are bounded by the crystal's competing phases, calculated in our DFT code with r²SCAN at 0 K, and by O₂ at 1000 K and 1 bar, with free energies from CODATA and the NIST-JANAF tables. Any lower form of its own formula is ignored. These energies put the crystal 39 meV per atom above its competing phases of other formulas, so it is taken as level with them, which narrows the chemical potentials' range or fixes them.", "p-type limit: 0.94 eV, counted from the valence-band top into the gap. With the Fermi level there, interstitial K (+) costs nothing. This is with chemical potentials, counted from the elements at 0 K, of −3.46 eV for K, 0.00 eV for S and −1.85 eV for O, in equilibrium with elemental S, solid K₂SO₄ from the Materials Project and solid K₂S₂O₇ from the Materials Project.", "In that growth, with the Fermi level at the valence-band top, the formation energies, in the order in which the donors would pin it, are −0.94 eV for interstitial K (+), −1.79 eV for the S₄O₆ vacancy (2+), −0.84 eV for K on S (+), −1.07 eV for the O vacancy (2+), −0.49 eV for the O vacancy (+, spin 1/2), −0.18 eV for interstitial S (+, spin 1/2), −0.39 eV for K on O (3+), −0.12 eV for K on O (+), −0.21 eV for S on O (2+), −0.14 eV for interstitial O (2+), −0.10 eV for interstitial S (2+), 0.26 eV for interstitial O (+, spin 1/2), 0.55 eV for S on O (+, spin 1/2), 1.50 eV for S on K (+), 4.19 eV for the S vacancy (2+), 11.92 eV for O on S (4+), 3.60 eV for the S vacancy (+, spin 1/2) and 4.46 eV for O on K (+). Where a defect costs more at a greater charge, by these energies it never takes that charge with the Fermi level in the gap. For K on S (3+), a lower form of K on O (+), K on O (2+), S on K (3+), S on K (5+), O on K (3+) and O on S (2+) there is only a rough estimate from PBEsol, by which each would pin the Fermi level later. Interstitial K (+) has 4 O at 2.70 to 2.95 Å and 1 S at 3.02 Å.", "n-type limit: 2.41 eV, counted from the conduction-band bottom into the gap. With the Fermi level there, the K vacancy (−) costs nothing. This is in the same growth.", "In that growth, with the Fermi level at the conduction-band bottom, the formation energies, in the order in which the acceptors would pin it, are −2.41 eV for the K vacancy (−), −3.40 eV for O on S (2−), −2.54 eV for interstitial S (2−), −1.26 eV for O on S (−, spin 1/2), −2.49 eV for the O vacancy (2−), −2.49 eV for the S vacancy (2−), −2.24 eV for O on K (2−, spin 1/2), −1.12 eV for O on K (−), −2.10 eV for interstitial O (2−), −0.94 eV for the S vacancy (−, spin 1/2), −1.85 eV for S on O (2−), −2.63 eV for K on S (3−), −2.53 eV for S on O (3−, spin 1/2), −0.80 eV for interstitial S (−, spin 1/2), −1.37 eV for K on S (2−, spin 1/2), −0.64 eV for interstitial O (−, spin 1/2), −1.19 eV for S on K (2−, spin 1/2), −0.52 eV for the O vacancy (−, spin 1/2), −0.20 eV for S on O (−, spin 1/2), 0.01 eV for K on S (−), 0.29 eV for S on K (−), 0.80 eV for K on O (2−, spin 1/2) and 1.68 eV for K on O (−). For the S vacancy (4−), the S vacancy (6−), the O vacancy (4−), the O vacancy (3−), the S₄O₆ vacancy (2−), the S₄O₆ vacancy (4−), the S₄O₆ vacancy (6−), the S₄O₆ vacancy (8−), interstitial S (4−), interstitial O (4−), K on S (5−), a lower form of K on O (−), K on O (3−), a lower form of S on K (−), S on K (3−), S on O (4−), O on K (3−), O on S (4−), O on S (6−) and O on S (8−) there is only a rough estimate from PBEsol, by which each would pin the Fermi level later. Around the K vacancy (−), its 6 nearest O (at first 2.67 to 3.01 Å away) move about 0.1 Å outwards.", "HSE06 often falls short in a gap this wide. DD-RSH-CAM, a hybrid whose exact exchange follows the crystal's screening in r²SCAN, puts the band edges 7.4 eV apart, by our DFT code and without spin–orbit coupling. In oxides that is often 0.5 eV or more too wide. With its edges in place of HSE06's, the same defects would give a p-type limit of 2.35 eV and an n-type limit of 3.31 eV. That can't be trusted across so large a difference, but the limits from HSE06 are probably too hopeful.", "The S vacancy (4+), the S vacancy (3+), the O vacancy (4+), the O vacancy (3+), the S₄O₆ vacancy (4+), the S₄O₆ vacancy (3+), interstitial S (4+), interstitial S (3+), interstitial O (4+), interstitial O (3+), S on O (4+) and S on O (3+) are left out, since each doesn't hold that charge here, and takes electrons from the valence band or from distant atoms. O on S (+) and O on S (3+) are left out, since each gave no energy, so a limit may in truth lie deeper in the gap. Whether a defect holds a charge was tested only in PBEsol or r²SCAN, so a state that is left out might be held with the Fermi level between r²SCAN's band edge and HSE06's. One of the runs for each of the S vacancy (2+), the S vacancy (4+), K on S (+), K on S (3+), O on K (+), O on S (2+), O on S (4+), the S vacancy (2−), the S vacancy (4−), the S vacancy (6−), K on S (−), K on S (3−), K on S (5−), S on K (3−), O on K (3−) and O on S (6−) gave no usable energy, so a cheaper form may have been missed. A hole or an electron in a wide orbital that is made of a band's own states is taken to move with that band's edge from r²SCAN to HSE06. The formation energies above include that change, which is 1.10 eV for O on S (4+).", "A self-trapped hole in the perfect crystal, which isn't counted here, costs nothing with the Fermi level 0.98 eV above the valence-band top, so by this method it pins the Fermi level there first."]}, "run_times": {"this_property": ["Our DFT code, r²SCAN single point (48 atoms, 15 k-points): 39 s on 4 vCPUs (Intel Xeon 6975P-C).", "Our DFT code, HSE06 single point with band energies (48 atoms, 9 k-points, bands at 2 k-points): 4.8 min on 32 vCPUs (Intel Xeon).", "Our DFT code, r²SCAN single point with band energies (48 atoms, 30 k-points, bands at 4 k-points): 99 s on 4 vCPUs (Intel Xeon Platinum 8259CL).", "Our DFT code, r²SCAN DFPT Γ-point phonons, permittivity and Born charges with their ground state (48 atoms, 15 k-points, further k-points of its own for the field's response): 10 s on one H100 GPU.", "pydefect, finite-size charge corrections, 270 runs: 2 to 4 s each on 4 vCPUs, summing to 9.9 min.", "Our DFT code, r²SCAN DFPT permittivity and Born charges with their ground state (48 atoms, 15 k-points, further k-points of its own for the field's response): 32 s on 16 vCPUs (AMD EPYC).", "Our DFT code, RPA@r²SCAN dielectric matrix at one q-point with its ground state (48 atoms, 1 k-point, 3,673 empty bands, 100 eV screening cutoff): 4.6 min on 16 vCPUs (Intel Xeon).", "Our DFT code, DD-RSH-CAM single point (48 atoms, 9 k-points): 5.2 min on 32 vCPUs (AMD EPYC).", "Our DFT code, DD-RSH-CAM's screened stand-in single point with band energies (48 atoms, 9 k-points, bands at 2 k-points): 5.3 min on 32 vCPUs (Intel Xeon).", "Its runs, timed or not, include those on the perfect crystal, and any on an element, but not those behind its hull of competing phases."]}}